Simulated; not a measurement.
{"formula": "Mg3Pt12Zn", "space_group": "P4/mmm", "property": "Bader charges", "method": {"name": "r²SCAN, with Bader's analysis of the density", "program": "our DFT code", "known_error": "In our tests on over 100 crystals, our DFT code's and VASP's mean charges of an element differed by 0.01 e in the median, and by about 0.3 e at most, in perchlorates, where our DFT code's match a calculation with all the electrons."}, "notes": ["Sites are numbered by element in the order of the structure's list, and are given only where an element's atoms differ by 0.05 e or more.", "A Bader charge is not an oxidation state: in a salt it's usually smaller, and in an alloy it also counts how the atoms share the space.", "Our own script averages the atoms' charges, and gives any maximum of the density on a bond between two like atoms of a non-metal or metalloid to those atoms.", "Electrons between the atoms, as in an electride, count as an atom's unless the density has a maximum there.", "The values leave out spin–orbit coupling."], "structure": {"cell": {"a": 3.922, "c": 15.67}, "sites": [["Mg", "1a", 0, 0, 0], ["Mg", "2g", 0, 0, 0.2518], ["Pt", "1c", 0.5, 0.5, 0], ["Pt", "1d", 0.5, 0.5, 0.5], ["Pt", "2h", 0.5, 0.5, 0.251], ["Pt", "4i", 0, 0.5, 0.1256], ["Pt", "4i", 0, 0.5, 0.3772], ["Zn", "1b", 0, 0, 0.5]], "relaxed_in": "r²SCAN", "starting_structure": "a calculated one from the Alexandria database"}, "values": {"mean_charges_e": {"Mg": 1.66, "Pt": -0.48, "Zn": 0.8}, "charges_of_unlike_sites_e": {"Pt1": -0.56, "Pt2": -0.27, "Pt3": -0.55, "Pt4": -0.55, "Pt5": -0.42}, "mean_basin_volumes_Å3": {"Mg": 4.9, "Pt": 18.1, "Zn": 9.8}}, "ground_state": {"method": "r²SCAN", "program": "our DFT code", "energy_above_hull_meV_per_atom": 0, "magnetic_order": "none"}, "run_times": {"this_property": ["Our DFT code, r²SCAN single point with Bader charges (16 atoms, 864 k-points): 39 s on 16 vCPUs (Intel Xeon)."]}}